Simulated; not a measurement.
{"material": "amorphous Si₇₇La₂₃ oxynitride with 61% N", "family": "silicate glasses and oxynitrides", "design": {"base": "Si", "second": "La", "second_percent": 23, "third": null, "third_percent": 0, "fourth": null, "fourth_percent": 0, "nitrogen": 61}, "nominal_atomic_percent": {"La": 9.41, "N": 36.05, "O": 23.05, "Si": 31.5}, "method": "The learned potential PET-MAD-S 1.6 cooled 6 melts of about 99 atoms (starting temperature 3700 to 4300 K) at 81 to 95 K/ps, with its pressure corrected to DFT's, to 45% of their starting temperature, and then to 300 K in a few ps. r²SCAN+rVV10 then relaxed each glass's atoms and volume at 0 K. Springs kept the hot anions from pairing. So fast a quench leaves more disorder than a real glass has, and the composition may really crystallise or unmix. VASP then calculated the cells in r²SCAN+rVV10 at one k-point, without spin. A cell counts as relaxed if no force is over 0.15 eV/Å. A learned potential proposes how the ions follow a strain or a field, and directions in which it slides are pinned. That can leave one cell's modulus a fifth too high. The moduli are Voigt's averages, an upper bound. Neighbours are counted within 1.32 times the cation's usual distance to its three nearest anions, and their means are over the cations. The mean bond length averages each kind of bond's median. The formation energy is from the elements' crystals and molecules, whose runs had their own cutoff and k-meshes, with no correction. ε∞ and the Born charges are plain r²SCAN's. The spectrum is VASP's r²SCAN+U, with a U of 3 eV on La's 4f shell, in Dudarev's form. It is of independent electrons on a 2×2×2 mesh, with the empty bands raised by HSE06's shift from r²SCAN+U's levels. Tauc's line is fitted where α is 30,000 to 200,000 per cm, and no gap is given where it ends well below the cells' lowest transitions. The index is at 633 nm, from ε∞ in a finite field, with that spectrum's dispersion.", "check_against_measurements": {"summary": "Against measurements on dense films and bulk glasses of oxides and oxynitrides, this method's mean error, and its root-mean-square error in a change, were: density 1% low and 5% (45 cases); Young's modulus 18% low and 21% (29 cases); index 1% high and 3% (34 cases); dielectric constant κ 3% low and 37% (76 cases); Tauc gap 13% low and 23% (31 cases, and 1 with no value). Over amorphous materials of all sorts, they were 1% high and 2% for 50 bond lengths, and 1% high and 13% for 53 coordination numbers. No formation energy or thermal conductivity was compared. Those cases had no U on La, so the Tauc gap and the index with it haven't been compared with measurements.", "properties": {"density": {"bar": "met", "least_change_taken_as_resolved": "12%"}, "Young's modulus": {"bar": "missed, with an error in a change of 21% (23% among films), against a bar of 11% and 64% for predicting no change", "least_change_taken_as_resolved": "26%"}, "refractive index": {"bar": "missed, with an error in a change of 4.1% among films, against a bar of 3.5% and 19% for predicting no change", "least_change_taken_as_resolved": "7%"}, "dielectric constant κ": {"bar": "missed, with an error in a change of 37% (45% among films), against a bar of 15% and 90% for predicting no change", "least_change_taken_as_resolved": "45%"}, "Tauc gap": {"bar": "missed, with an error in a change of 23%, against a bar of 9% and 39% for predicting no change", "least_change_taken_as_resolved": "26%"}, "mean bond length": {"bar": "missed, with an error in a change of 2.7% among films, against a bar of 2% and 22% for predicting no change", "least_change_taken_as_resolved": "4%"}, "mean coordination number": {"bar": "missed, with an error in a change of 13% (15% among films), against a bar of 10% and 69% for predicting no change", "least_change_taken_as_resolved": "17%"}}}, "density_g_per_cm3": {"mean": 3.879, "standard_error": 0.057, "cells": 6}, "youngs_modulus_gpa": {"mean": 128.199, "standard_error": 6.447, "cells": 6}, "refractive_index": {"mean": 1.979, "standard_error": 0.011, "cells": 4}, "static_dielectric_constant": {"mean": 12.365, "standard_error": 0.758, "cells": 4}, "tauc_gap_ev": {"mean": 4.423, "standard_error": 0.063, "cells": 4}, "mean_coordination": {"mean": 4.667, "standard_error": 0.054, "cells": 6}, "mean_bond_length_angstrom": {"mean": 2.014, "standard_error": 0.015, "cells": 6}, "formation_energy_ev_per_atom": {"mean": -1.975, "standard_error": 0.014, "cells": 6}, "reuss_lower_bound_on_youngs_modulus_gpa": 117.09, "neighbours": {"La": {"N": {"number": 3.929, "median_distance_angstrom": 2.647}, "O": {"number": 3.0, "median_distance_angstrom": 2.563}}, "N": {"La": {"number": 1.028, "median_distance_angstrom": 2.647}, "Si": {"number": 2.463, "median_distance_angstrom": 1.725}}, "O": {"La": {"number": 1.226, "median_distance_angstrom": 2.563}, "Si": {"number": 1.599, "median_distance_angstrom": 1.652}}, "Si": {"N": {"number": 2.818, "median_distance_angstrom": 1.725}, "O": {"number": 1.171, "median_distance_angstrom": 1.652}}}, "spectrum": {"note": "Near and below the gap it includes the defect states that so fast a quench leaves.", "photon_energy_ev": [3.4, 3.9, 4.4, 4.9, 5.4, 5.9, 6.4, 6.9, 7.4], "epsilon_2": [0.0, 0.0, 0.039, 0.193, 0.566, 1.17, 1.931, 2.556, 3.114]}, "notes_on_the_results": {"remarks": ["HSE06's highest filled and lowest empty levels at Γ, which may be a defect's, lie 4.10, 4.66, 4.33, 4.10 eV apart in the cells. It puts the six levels on each side of the gap 0.93 eV further apart, on average, than r²SCAN+U does.", "Tauc's line is fitted to the cells' mean r²SCAN+U spectrum of independent electrons, raised by that much, where α is 30,000 to 200,000 cm⁻¹. α first reaches 10,000 cm⁻¹ at 4.70 eV and 100,000 cm⁻¹ at 5.65 eV.", "The cells' own indices are 1.975, 2.011, 1.963, 1.967, and those cells' mean density is 3.922 g/cm³."]}, "run_times": ["melt and quench on the learned potential PET-MAD-S 1.6 (with VASP's single points, to correct its pressure), 6 runs (98 to 100 atoms): 3,878 to 4,381 s each on 4 vCPUs (Intel Xeon).", "r²SCAN+rVV10 relaxation in VASP, 6 runs (98 to 100 atoms): 335 to 613 s each on 16 vCPUs (AMD EPYC, Intel Xeon).", "r²SCAN response to a field in VASP, 4 runs (98 to 100 atoms): 2,148 to 2,619 s each on 16 vCPUs (AMD EPYC).", "r²SCAN+rVV10 force constants in VASP, 4 runs (98 to 100 atoms): 523 to 954 s each on 16 vCPUs (AMD EPYC).", "r²SCAN+rVV10 elastic constants in VASP, 6 runs (98 to 100 atoms): 853 to 1,422 s each on 16 vCPUs (AMD EPYC, Intel Xeon).", "HSE06 levels in VASP, 4 runs (98 to 100 atoms): 208 to 302 s each on 16 vCPUs (AMD EPYC, Intel Xeon).", "r²SCAN+U levels in VASP, 4 runs (98 to 100 atoms): 126 to 173 s each on 4 vCPUs (AMD EPYC, Intel Xeon).", "r²SCAN+U optical spectrum in VASP, 4 runs (98 to 100 atoms): 501 to 812 s each on 16 vCPUs (AMD EPYC, Intel Xeon)."]}